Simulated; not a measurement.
{"formula": "CsNaZrSe3", "space_group": "Cmcm", "property": "effective masses", "method": {"name": "r²SCAN+rVV10 without spin–orbit coupling or phonons, as the bare bands' conductivity masses, averaged over each edge's carriers at 300 K", "program": "The DFT code and BoltzTraP2 26.3.1", "known_error": "In our tests against HSE06 with spin–orbit coupling, r²SCAN's mean masses were 8% off for the electrons of 12 semiconductors and 13% off for the holes of nine, which were mostly too light."}, "notes": ["A carrier's mass is the harmonic mean over directions.", "The distance to the next band is the least at one k-point, among the states within 0.1 eV of the edge.", "Coordinates of k are in the reciprocal axes of the conventional cell.", "The remaining notes are on the crystal's structure and ground state.", "The gap in r²SCAN+rVV10 is typically 20 to 30% too narrow, by our tests."], "structure": {"cell": {"a": 7.604, "b": 13.84, "c": 7.332}, "sites": [["Cs", "4c", 0, 0.2409, 0.25], ["Na", "4c", 0, 0.9319, 0.25], ["Zr", "4c", 0, 0.5533, 0.25], ["Se", "4c", 0, 0.7306, 0.25], ["Se", "8e", 0.2653, 0, 0]], "relaxed_in": "r²SCAN+rVV10", "starting_structure": "a calculated one from the Alexandria database"}, "values": {"electron_mass_mₑ": 0.61, "electron_masses_by_direction_mₑ": {"along c": 0.32, "along a": 0.62, "along b": 9.7}, "electron_density_of_states_mass_mₑ": 1.1, "effective_density_of_conduction_states_at_300_K_per_cm3": 2.8e+19, "conduction_bottom_at": "Γ", "distance_to_the_next_conduction_band_eV": 0.92, "hole_mass_mₑ": 1.1, "hole_masses_by_direction_mₑ": {"along c": 0.53, "along b": 1.2, "along a": 12}, "hole_density_of_states_mass_mₑ": 2.7, "effective_density_of_valence_states_at_300_K_per_cm3": 1.1e+20, "valence_top_at": "near k = (0.25, 1, 0)", "distance_to_the_next_valence_band_eV": 0.08}, "ground_state": {"method": "r²SCAN+rVV10", "program": "dft", "energy_above_hull_meV_per_atom": 40, "magnetic_order": "none"}, "run_times": {"this_property": ["r²SCAN+rVV10 single point with band energies, 6 runs (12 atoms, 36 k-points): from 8 s (bands at 32 k-points) to 33 s (bands at 320 k-points) on 16 vCPUs, summing to 1.8 min.", "r²SCAN+rVV10 single point with band energies (12 atoms, 36 k-points, bands at 1 k-point): 14 s on 4 vCPUs (Intel Xeon).", "BoltzTraP2, band interpolation and Boltzmann transport (12 atoms, 6 bands, 670 irreducible k-points): 11 s on 4 vCPUs (AMD EPYC).", "Together these used 31 vCPU-minutes."]}}